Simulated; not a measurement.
{"formula": "TiNi2Si2", "space_group": "I4/mmm", "property": "relaxed structure and formation energy", "method": {"name": "r²SCAN", "program": "dft", "known_error": "On magnetic metals in our tests, it missed measured formation enthalpies by 0.08 eV per atom and volumes by 2% on average. Its competing phases and elements may have used any of our builds. Put on one zero, their energies agreed within 0.13 meV per atom in nine of ten, but about one magnetic run in fifty ended in another state."}, "notes": ["A learned potential took the relaxation's first steps, and DFT finished it. No distortion of lower symmetry was looked for, except any that an order of spins or orbitals brings, so the crystal may be unstable against one.", "The hull is built from a list of measured and predicted phases of these elements, in the same method. Most of those were relaxed by a learned potential and then loosely by DFT, which in a few left the potential's cell as it was.", "In our tests the cohesive energies of 22 transition metals missed by 0.4 eV per atom on average, and a compound carries its elements' errors in proportion.", "The states at the Fermi level are averaged over about 0.1 eV.", "The formation energy is relative to ω-Ti (lower in r²SCAN than its usual form), ferromagnetic fcc Ni and diamond Si.", "Our list of phases has no other structure of this formula, so none was compared."], "caution": "Some of these results are doubtful; see the notes after them.", "values": {"formation_energy_eV_per_atom": -0.646, "energy_above_hull_meV_per_atom": 75, "cohesive_energy_eV_per_atom": 5.31, "band_gap_eV": 0.0, "states_at_fermi_level_per_eV_per_atom": 0.71, "unenhanced_sommerfeld_coefficient_mJ_per_K2_per_mol_of_atoms": 1.67, "density_g_per_cm3": 5.78, "volume_Å3_per_atom": 12.73, "magnetic_order": "ferromagnetic", "kind_of_order_is_decided_in_this_method": false, "net_moment_μB_per_formula_unit": 0.36, "dimensions_of_bonding": 3, "is_polar": false, "nearest_neighbours_Å": {"Ni–Si": 2.24, "Ti–Si": 2.78}, "neighbours": {"Ti": "8 Si at 2.78 Å and 8 Ni at 3.06 Å", "Ni": "4 Si at 2.24 Å, 4 Ni at 2.54 Å and 4 Ti at 3.06 Å [distorted cuboctahedron]", "Si": "4 Ni at 2.24 Å, 1 Si at 2.26 Å and 4 Ti at 2.78 Å"}, "shortest_distances_of_other_pairs_Å": {"Ti–Ti": 3.59}, "lowest_mixture_of_other_formulas": [{"formula": "Ti13Ni40Si31", "space_group": "P6/mmm", "share_of_atoms": 0.467, "formation_energy_eV_per_atom": -0.708, "structure_is_from": "the Materials Project"}, {"formula": "Ti2Ni3Si4", "space_group": "Cmce", "share_of_atoms": 0.45, "formation_energy_eV_per_atom": -0.706, "structure_is_by_analogy": true}, {"formula": "TiNiSi", "space_group": "Pnma", "share_of_atoms": 0.083, "formation_energy_eV_per_atom": -0.867, "structure_is_from": "the Materials Project"}], "energy_above_that_mixture_meV_per_atom": 75}, "structure": {"cell": {"a": 3.586, "c": 9.898}, "sites": [["Ti", "2a", 0, 0, 0], ["Ni", "4d", 0, 0.5, 0.25], ["Si", "4e", 0, 0, 0.3858]], "relaxed_in": "r²SCAN", "before_relaxation": {"source": "a calculated one from the Alexandria database", "space_group": "I4/mmm", "cell": {"a": 3.617, "c": 9.956}, "sites": [["Ti", "2a", 0, 0, 0], ["Ni", "4d", 0, 0.5, 0.25], ["Si", "4e", 0, 0, 0.386]]}}, "notes_on_the_results": {"notes": ["The relaxed crystal is itself among the listed phases, one built by analogy with a form of HfNi₂Si₂.", "The magnetic order is undecided, since the lowest states are too close to rank with confidence. DFT often gives a metal weak moments that the real one lacks, so this one's may not be real."]}, "run_times": {"relaxation_and_ground_state": ["The learned potential PET-OMat, first guess at the structure, which DFT may not use (5 atoms): 9 s on 4 vCPUs (AMD EPYC).", "r²SCAN single point, 11 runs: from 5 s (5 atoms, 512 k-points, light settings) to 20 s (10 atoms, 256 k-points, spin-polarised, light settings) on 4 vCPUs (AMD EPYC), summing to 2.1 min.", "r²SCAN single point, 3 runs (10 atoms, spin-polarised, light settings): from 7 s (256 k-points) to 8 s (288 k-points) on 16 vCPUs (AMD EPYC), summing to 22 s.", "r²SCAN relaxation (5 atoms, 576 k-points, spin-polarised, 6 steps): 23 s on 4 vCPUs (AMD EPYC).", "r²SCAN relaxation (5 atoms, 1,600 k-points, 5 steps): 7 s on 16 vCPUs (AMD EPYC).", "r²SCAN single point with band energies (5 atoms, 1,600 k-points, bands at 278 k-points, spin-polarised): 11 s on 16 vCPUs (AMD EPYC).", "Together these used 21 vCPU-minutes."]}}